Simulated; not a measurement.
{"defect": "a dangling bond on Ge, backed by three Si", "passivant": "F", "place": "0.6 Å into the Si₀.₇₅Ge₀.₂₅ from interface 2, relaxed Si₀.₇₅Ge₀.₂₅(001) under SiO₂", "stack": "SiO₂ on relaxed Si₀.₇₅Ge₀.₂₅(001)", "series": ["one dangling bond's passivants (at H109, a dangling bond on Ge, backed by three Si) in a stack of SiO₂ on relaxed Si₀.₇₅Ge₀.₂₅(001), by the passivant", "F on the dangling bonds in a stack of SiO₂ on relaxed Si₀.₇₅Ge₀.₂₅(001)", "F, at the dangling bond that H109 leaves in a stack of SiO₂ on relaxed Si₀.₇₅Ge₀.₂₅(001), and in stacks of the same bonding, by the channel's share of Ge"], "model": "The clean cell has 212 atoms and is 11.0 × 11.0 Å in the plane. It repeats 18 Å of Si₀.₇₅Ge₀.₂₅ and 12 Å of amorphous SiO₂, with no vacuum. In the plane the Si₀.₇₅Ge₀.₂₅ has r²SCAN's lattice constant (a = 5.495 Å). The alloy is ordered, but its atoms that bond to the film's anions are all Si, and those that bear H are Ge. Its band edges are those of a 16-atom cell of another order, which in r²SCAN lay within 0.06 eV (about 10% of the gap) of the mean of six random 64-atom ones. The film is one small, fully bonded network of about 2.3 g/cm³, which stands in for the glass. The channel's atoms with one, two and three bonds to O number 5, 2 and 1 at interface 1, and 4, 3 and 2 at interface 2. The cell has the bonds of a model of SiO₂ on relaxed Si₀.₅Ge₀.₅(001). That is one of 48 networks that were annealed by switching bonds under a model of springs, with four H atoms on chosen sorts of site. The learned potential PET-MAD relaxed the lowest, and r²SCAN chose among eight for a low energy, a clean gap, a small field in the channel and a usual density. The cell was aged until 47 anneals and pushes with PET-MAD proposed nothing that r²SCAN put 0.01 eV lower. r²SCAN then relaxed its atoms and its period. A real interface has many local structures, and this is only one. The alloy's order has two planes of pure Si and two of half Ge in turn, which a trend with depth will follow.", "method": "Plane-wave PAW DFT in our DFT code, with waves that fade out about a cutoff of 510 eV and end at 561, the one k-point (¼, ¼, ¼) and 0.01 eV of Gaussian smearing. The meta-GGA r²SCAN and the screened hybrid HSE06 each relaxed all the atoms, at a fixed lattice. The learned potential PET-MAD, which knows no charge, relaxed 10 starts of the bare defect and 40 with the passivant, and proposed their forms. Rough neutral single points, and then the relaxed states' orbitals, suggested which charges could be stable with the Fermi level between about -1.6 and 2.6 eV on HSE06's scale below. No charge past ±4 was tried, nor past ±2 in a cell that differs from the clean one only by an O atom or an added H. r²SCAN relaxed the likeliest forms, and any that were built by rule, with the charge +1, 0 or −1 when bare and 0 with the passivant. In each charge that the passivated one held, it also relaxed any new form among the lowest two that another learned potential found from those forms and 32 or more distortions. For the passivated defect that search had two rounds, whose starts and forms are counted together, repeats included. The second had more and other distortions, and handed up to twice as many forms to r²SCAN. HSE06 relaxed the lowest of them, and further starts. Each charge's lowest state was then solved again with a free spin and a search for lower electronic states. A charge counts only if it stays at the defect, and its periodic images are removed by this study's own solution of Komsa and Pasquarello's model for layered dielectrics. The single points are only of the charges that HSE06 holds. So small a cell can't show a shallow level. A layer's band edges are calculated apart, in the same functional on a k-mesh, and lined up by the potential at its inner atoms. They are the bulk material's, and lack a thin layer's confinement, though a monolayer's are those of the lone sheet. A crystal's have r²SCAN's shift from spin–orbit coupling, which nothing else has, and a glass's lie in the tails of its bands. No energy has vibrations or temperature.", "known_errors": "Against 10 measured activation energies of H₂'s reaction with dangling bonds and of the H's loss, with zero-point terms, HSE06 was 0.35 eV off on average (16% of their size). That missed our marks, but beat predicting no change between like cases. The others' mean misses were: HISS 0.36 eV (17%), r²SCAN 0.39 eV (18%). At the Si and Ge of a channel, its barriers counted from H₂ in the gas were on average 0.33 eV too low (21%), and its energies to free an H atom 0.48 eV too high (18%). Some of the measured barriers count from H₂ dissolved in the oxide, which could move that first error by 0.1 eV (6%) either way. Those are all in Si, SiGe, SiC or SiO₂, and no other material's, passivant's or step's energy was checked. r²SCAN's anharmonic X–H stretches were on average 2.6% from 12 measured ones, some of them on free surfaces. That failed our check, as it did no better between like cases than predicting no change. Against 10 measured levels of dangling bonds at Si and SiC under SiO₂, HSE06 was 0.58 eV off on average (28% of the gap). That failed our check, as it did no better between like cases than predicting no change. On Si its +1/0 levels were on average 0.31 eV too low (28%), and its 0/−1 levels 0.13 eV too high (12%). On SiC those of a C adatom over a second-layer C, which may not be the measured centre, were 2.01 eV too high (62%). Against 46 measured levels of main-group defects in bulk crystals, placed in the middle of such stacks' channels, HSE06 gave a value for 43, and was 0.13 eV off on average (7% of the gap). That missed our marks, but beat predicting no change between like cases. Against 24 measured levels of transition metals placed likewise, HSE06 was 0.18 eV off on average (13% of the gap). That passed our check. Against 9 measured levels in insulators, which are less surely assigned, HSE06 gave a value for 7, and was 0.54 eV off on average (8% of the insulator's calculated gap), mostly too low. That missed our marks, but beat predicting no change between like cases. Against 36 measured valence offsets at insulators, HSE06 was 0.73 eV off on average (36% of their size), mostly too low. That missed our marks, but beat predicting no change between like cases. HSE06's isotropic hyperfine couplings were a median of 22% from 9 measured ones. That missed our marks, but beat predicting no change between like cases. A 4×4 k-mesh moved r²SCAN's formation energies of seven defects by up to 0.03 eV (about 1%) in a stack on Si that is 12 Å wide, and a Si vacancy's by 0.18 eV (about 5%) in one of 11 Å. The search for forms had one round unless the method says two, and it can miss a lower one, above all in a glass. After one round, a harder search put some charge over 0.1 eV lower in r²SCAN in 18 of 70 random defects, by 0.55 eV on average (19% of those formation energies) and up to 1.3. After two, a third round did so in 8 of 50 others, by 0.47 eV on average (23% of those formation energies) and up to 1.0. A state with fewer than two unpaired electrons had our DFT code's light search for lower electronic states, and its standard one lowered none of 180 such states. In 139 defects, VASP's r²SCAN levels on the same structures differed by 0.02 eV on average (0.8% of the first layer's HSE06 gap). In 73 cases drawn at random, a wider search from another seed found a passivated form over 0.1 eV lower in r²SCAN for 21, by up to 3.44 eV (74% of its binding energy). In 69 cases, VASP's r²SCAN binding energy on the same structures differed by 0.03 eV on average (0.5%).", "notes": ["The stack was built round an H atom at this site, so a larger passivant may have less room than one that was there as the insulator grew.", "In each charge the search preferred forms in which the passivant stays as a cap on that atom. One with other bonds can be lower.", "The lone interstitial: In HSE06's charge +1 it brings the new bonds Si49–F213 and Si58–F213. In HSE06's charge −1 it brings the new bond Si58–F213.", "Bare: At a level outside the gap of Si₀.₇₅Ge₀.₂₅, one of the two charges would in time give its carrier to those bands. It stays at the defect here, since this thin cell's gap is wider or its own atoms hold it.", "With the passivant: No other charge was run, as no form had an orbital at the defect that could take one in that range. This cell can't show a shallow level.", "The interstitial F that some binding energies count from isn't at the named place in every charge. In HSE06 its charge −1 lies 8.9 Å into the Si₀.₇₅Ge₀.₂₅."], "conventions": "Edges, levels and orbitals count from each functional's own valence edge of Si₀.₇₅Ge₀.₂₅, where that layer comes nearest to the bare defect, though a lone interstitial inside that layer counts from the edge at its own place. A built-in field makes that edge vary with depth, which moves any energy that changes the charge. A binding energy is what it takes to remove the passivant, and a reaction energy is negative where passivation gives energy off. An energy at an edge or at mid-gap has the Fermi level there in Si₀.₇₅Ge₀.₂₅, and each defect in its lowest held charge. Atoms keep their numbers in the clean stack, added ones follow those, and z runs across the layers. Each near atom is at its periodic image nearest the defect, so a bond may cross the cell's edge. An IAO charge is an atom's charge in our DFT code's intrinsic atomic orbitals.", "band_edges_eV": {"HSE06": {"Si₀.₇₅Ge₀.₂₅": {"valence": 0.0, "conduction": 1.01}, "amorphous SiO₂": {"valence": -4.04, "conduction": 3.44}}, "HISS": {"Si₀.₇₅Ge₀.₂₅": {"valence": 0.0, "conduction": 1.27}, "amorphous SiO₂": {"valence": -4.54, "conduction": 4.0}}, "TASK": {"Si₀.₇₅Ge₀.₂₅": {"valence": 0.0, "conduction": 0.94}, "amorphous SiO₂": {"valence": -3.8, "conduction": 4.7}}, "r²SCAN": {"Si₀.₇₅Ge₀.₂₅": {"valence": 0.0, "conduction": 0.67}, "amorphous SiO₂": {"valence": -3.42, "conduction": 2.95}}, "G₀W₀ from HSE06, in the bulk crystal, on HSE06's scale, with no like correction to the defect's levels": {"known_error": "G₀W₀'s edges aren't shown to be better than the hybrids'. It has no vertex terms or vibrations, its gap of Si is 1.41 eV, or 26% over the 1.12 measured at room temperature, and a start from r²SCAN made seven crystals' gaps 6 to 15% narrower.", "Si₀.₇₅Ge₀.₂₅": {"valence": -0.55, "conduction": 0.72}}}, "binding_energy_eV": {"against a free F atom": {"with both in charge 0": {"HSE06": 4.74, "HISS": 4.84, "r²SCAN": 4.91}, "at the valence edge": {"HSE06": 4.74, "HISS": 4.84, "r²SCAN": 4.91}, "at mid-gap": {"HSE06": 4.55, "HISS": 4.83, "r²SCAN": 4.64}, "at the conduction edge": {"HSE06": 4.04, "HISS": 4.2, "r²SCAN": 4.31}}, "against interstitial F, as found at one place 7.1 Å into the Si₀.₇₅Ge₀.₂₅": {"at the valence edge, where HSE06 gives that the charge +1": {"HSE06": 1.63, "r²SCAN": 1.8}, "at mid-gap, where HSE06 gives that the charge +1": {"HSE06": 1.94, "r²SCAN": 1.86}, "at the conduction edge, where HSE06 gives that the charge −1": {"HSE06": 1.21, "r²SCAN": 1.35}}}, "reaction_energy_at_mid-gap_eV": {"exchanging atoms with F₂ molecules": {"HSE06": -3.77, "HISS": -4.19, "r²SCAN": -3.78}, "from HF, giving off 1/2 H₂": {"HSE06": -0.87, "HISS": -1.15, "r²SCAN": -0.97}}, "effect on the gap of Si₀.₇₅Ge₀.₂₅": {"bare, it has a deep level in the gap; with the passivant, it is neutral across the gap": ["HSE06", "HISS", "r²SCAN"]}, "lowest_held_charges_as_the_Fermi_level_rises_through_that_gap": {"bare": {"HSE06": ["0", "−1"], "HISS": ["0", "−1"], "TASK": ["0", "−1"], "r²SCAN": ["0", "−1"]}, "passivated": {"HSE06": ["0"], "HISS": ["0"], "r²SCAN": ["0"]}}, "charge_transition_levels_eV": {"bare": {"+1/0": {"HSE06": -0.33, "HISS": -0.21, "TASK": -0.87, "r²SCAN": -0.61}, "0/−1": {"HSE06": 0.32, "HISS": 0.63, "TASK": 0.09, "r²SCAN": 0.06}}, "passivated": "No deep level was found."}, "agreement_of_the_functionals": {"spread_of_the_binding_energy_at_mid-gap": "0.28 eV, or 6% of HSE06's binding energy", "all_give_the_reaction_with_the_elements_one_sign": true, "all_give_one_effect_on_the_gap": true}, "bare_at_mid-gap_in_HSE06": [{"charge": "−1", "net_spin_moment_mu_B": 0, "atoms": [{"atom": "Ge3", "bonds_angstrom": {"Si108": 2.38, "Si12": 2.452, "Si11": 2.483}, "bond_angles_degrees": [87.2, 98.2, 98.4], "iao_charge": -0.33, "iao_charge_in_the_clean_stack": -0.04}], "largest_move_of_a_host_atom_angstrom": {"within 5 Å": 0.43, "beyond": 0.13}, "localised_orbitals": [{"eV": -0.13, "spin": "both", "filling": 1.0, "share_on_the_near_atoms": 0.65, "largest_shares": {"Ge3": 0.37, "Si12": 0.08, "Si11": 0.06}}], "included_correction_for_periodic_images_eV": 0.05}], "passivated_in_HSE06": [{"charge": "0", "net_spin_moment_mu_B": 0, "atoms": [{"atom": "F213", "bonds_angstrom": {"Ge3": 1.755}, "iao_charge": -0.54}, {"atom": "Ge3", "bonds_angstrom": {"F213": 1.755, "Si108": 2.324, "Si12": 2.395, "Si11": 2.43}, "bond_angles_degrees": [100.8, 104.1, 107.4, 111.1, 116.5, 116.8], "iao_charge": 0.45, "iao_charge_in_the_clean_stack": -0.04}], "new_bonds_angstrom": {"Ge3–F213": 1.76}, "largest_move_of_a_host_atom_angstrom": {"within 5 Å": 0.14, "beyond": 0.08}, "included_correction_for_periodic_images_eV": 0.0, "near_atoms_angstrom": {"F213": [0.61, 0.56, -0.31], "Ge3": [-0.61, -0.56, 0.31], "Si12": [0.65, -2.11, 1.64], "Si11": [-2.15, 0.73, 1.67], "Si108": [-2.06, -1.46, -1.26], "O200": [-1.7, 1.56, -2.07], "O111": [3.17, 1.4, 0.14], "O110": [1.34, 3.22, 0.12], "Si20": [1.97, -0.65, 2.94], "O163": [-2.64, -2.47, -0.13], "Si19": [-0.68, 2.06, 2.94], "O172": [-3.25, -0.45, -1.71], "O177": [0.59, 1.81, -3.33], "Si15": [3.55, 0.47, 1.43], "O211": [-1.69, -2.34, -2.57], "Si10": [0.52, 3.62, 1.5], "Si4": [2.77, 2.81, -0.53], "Si122": [-0.89, 2.4, -3.18], "O191": [2.74, 2.67, -2.16]}}], "higher_forms_with_the_passivant": {"charge 0": {"r²SCAN": [{"eV_higher": 0.53, "net_spin_moment_mu_B": 0, "new_bonds_angstrom": {"Ge3–F213": 1.78, "Si4–Si15": 2.45, "Si7–O111": 1.62}, "broken_bonds_angstrom": {"Si4–O111": 3.01, "Si7–Si15": 2.98}}]}}, "run_times": ["r²SCAN relaxation in our DFT code, 7 runs (211 to 212 atoms): 55 to 850 s each on 16 vCPUs (AMD EPYC, Intel Xeon).", "search of the defect's forms with the learned potential PET-MAD, 5 runs (211 to 213 atoms): 118 to 322 s each on 16 vCPUs (AMD EPYC, Intel Xeon).", "r²SCAN single point with a search for lower states in our DFT code, 4 runs (211 to 212 atoms): 92 to 369 s each on 16 vCPUs (AMD EPYC, AMD EPYC 9755, Intel Xeon).", "r²SCAN rough single points on the proposed forms in our DFT code, 11 runs (211 to 213 atoms): 33 to 152 s each on 16 vCPUs (AMD EPYC, Intel Xeon, Intel Xeon 6975P-C).", "HSE06 relaxation in our DFT code, 4 runs (211 to 212 atoms): 227 to 1,265 s each on 16 vCPUs (AMD EPYC, Intel Xeon).", "HSE06 single point with a search for lower states in our DFT code (212 atoms): 30 s on one H200.", "HSE06 single point with a search for lower states in our DFT code, 3 runs (211 atoms): 533 to 1,572 s each on 32 vCPUs (AMD EPYC, Intel Xeon).", "HISS single point with a search for lower states in our DFT code, 4 runs (211 to 212 atoms): 45 to 74 s each on one H100.", "HISS single point with a search for lower states in our DFT code (212 atoms): 56 s on one H200.", "TASK single point with a search for lower states in our DFT code, 3 runs (211 atoms): 11 to 13 s each on one H100.", "TASK single point with a search for lower states in our DFT code (212 atoms): 88 s on 16 vCPUs (AMD EPYC).", "r²SCAN relaxation in our DFT code, 26 runs (212 to 213 atoms): 10 to 24 s each on one H100.", "relaxations with a learned potential, and not DFT, 8 runs (212 to 213 atoms): 3 to 20 s each on one shared H100.", "r²SCAN single point with a search for lower states in our DFT code, 4 runs (212 to 213 atoms): 12 to 17 s each on one H100.", "HSE06 relaxation in our DFT code, 5 runs (212 to 213 atoms): 14 to 26 s each on one H100.", "HSE06 single point with a search for lower states in our DFT code, 4 runs (212 to 213 atoms): 30 to 42 s each on one H100."]}